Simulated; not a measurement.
{"formula": "BaAuZn2Ga", "space_group": "Imm2", "property": "Bader charges", "method": {"name": "r²SCAN, with Bader's analysis of the density", "program": "our DFT code", "known_error": "In our tests on over 100 crystals, our DFT code's and VASP's mean charges of an element differed by 0.01 e in the median, and by about 0.3 e at most, in perchlorates, where our DFT code's match a calculation with all the electrons."}, "notes": ["Sites are numbered by element in the order of the structure's list, and are given only where an element's atoms differ by 0.05 e or more.", "A Bader charge is not an oxidation state: in a salt it's usually smaller, and in an alloy it also counts how the atoms share the space.", "Our own script averages the atoms' charges, and gives any maximum of the density on a bond between two like atoms of a non-metal or metalloid to those atoms.", "Electrons between the atoms, as in an electride, count as an atom's unless the density has a maximum there.", "The values leave out spin–orbit coupling."], "structure": {"cell": {"a": 4.677, "b": 4.718, "c": 10.167}, "sites": [["Ba", "2a", 0, 0, 0], ["Au", "2b", 0, 0.5, 0.2544], ["Zn", "2a", 0, 0, 0.63], ["Zn", "2b", 0, 0.5, 0.7519], ["Ga", "2a", 0, 0, 0.3692]], "relaxed_in": "r²SCAN", "starting_structure": "a calculated one from the Alexandria database"}, "values": {"mean_charges_e": {"Ba": 1.28, "Au": -0.91, "Zn": -0.11, "Ga": -0.14}, "charges_of_unlike_sites_e": {"Zn1": -0.06, "Zn2": -0.17}, "mean_basin_volumes_Å3": {"Ba": 26.0, "Au": 26.6, "Zn": 19.4, "Ga": 20.8}}, "ground_state": {"method": "r²SCAN", "program": "our DFT code", "energy_above_hull_meV_per_atom": 81, "magnetic_order": "none"}, "run_times": {"this_property": ["Our DFT code, r²SCAN single point with Bader charges (5 atoms, 864 k-points): 84 s on 4 vCPUs (Intel Xeon)."]}}